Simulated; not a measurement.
{"formula": "CoPt5", "space_group": "C2/m", "property": "orbital make-up of the electronic states", "method": {"name": "r²SCAN, with Löwdin's projections of the states", "program": "our DFT code", "known_error": "In our tests on 61 crystals, our DFT code and VASP agreed within 0.05 eV on a centre and 1 point on a share nine times in ten, but another choice of orbitals often changes a share by 10 to 60% of itself, and typically moves a centre by 0.1 eV, or by 0.3 for an early metal's d and 0.7 for a metal's p."}, "notes": ["Our DFT code projects the states on free atoms' orbitals, made orthogonal by Löwdin's method, and our own script averages over energy, so counts and shares are approximate.", "A shell's centre is the mean energy of the middle 80% of its filled states, over all its element's atoms, and its marks are the means around their 10% and 90% points. Its count includes its share of the bonds, so a formally empty shell has one too.", "Energies are from the Fermi level, and states are counted down to −12 eV. A shell may have gaps between its marks, so its centre is a mean and needn't be a level. Weight in a distant band can pull a mark far out, and the centre too.", "Densities of states are of both spins, and are converged to about 5%, except beside narrow peaks and in dips. Those at the Fermi level are averaged over about 0.1 eV, so beside a steep edge they take in its tail.", "The rest of the states lies in shells that aren't named, such as most elements' outer s, or in no orbital, as between the atoms. Most metals' empty p shells aren't projected on, so their neighbours' counts and shares take in part of that weight.", "These states are calculated without spin–orbit coupling, which would split Pt 5d.", "The remaining notes are on the crystal's structure and ground state.", "r²SCAN puts the magnetic metals Cr, Fe and Co too low in energy beside many of their compounds, so one that has been made can seem unstable, most of all where that element is among its competing phases.", "r²SCAN can give a metal moments that are too large, or that the real one lacks, and can choose the wrong order."], "structure": {"cell": {"a": 9.129, "b": 2.741, "c": 7.83, "beta": 115.32}, "sites": [["Co", "2a", 0, 0, 0], ["Pt", "2c", 0, 0, 0.5], ["Pt", "4i", 0.3371, 0, 0.6785], ["Pt", "4i", 0.3365, 0, 0.1605]], "relaxed_in": "r²SCAN", "starting_structure": "a calculated one from the Alexandria database"}, "values": {"filled_shells": {"Co 3d": {"electrons_per_atom": 7.6, "centre_eV": -2.81, "lower_mark_eV": -5.1, "upper_mark_eV": -0.7}, "Pt 5d": {"electrons_per_atom": 9.0, "centre_eV": -3.5, "lower_mark_eV": -6.2, "upper_mark_eV": -0.8}}, "states_at_the_fermi_level_per_eV_per_atom": 1.01, "mean_states_per_eV_per_atom_in_ranges_from_the_fermi_level": {"−1.5 to 0 eV": 1.24, "−0.3 to 0 eV": 1.08, "0 to 0.3 eV": 0.94, "0 to 1.5 eV": 0.69}, "shares_at_the_fermi_level_percent": {"Pt 5d": 74, "Co 3d": 20, "the rest": 7}, "states_at_the_fermi_level_per_eV_per_atom_of_its_element": {"Co 3d": 1.19, "Pt 5d": 0.9}}, "ground_state": {"method": "r²SCAN", "program": "our DFT code", "energy_above_hull_meV_per_atom": 31, "magnetic_order": "ferromagnetic"}, "notes_on_the_results": {"notes": ["Within 1.5 eV of the Fermi level the density of states, per eV and atom and averaged over about 0.1 eV, is highest (1.42) at −0.70 eV. Within 1.5 eV of the Fermi level it is lowest (0.34) at the upper end of that range."]}, "run_times": {"this_property": ["Our DFT code, r²SCAN single point with density of states (6 atoms, 14×14×14 k-mesh, 26×26×26 k-mesh for the density of states, spin-polarised): 5.1 min on 16 vCPUs (AMD EPYC)."]}}